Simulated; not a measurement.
{"film": "amorphous In–Ga–Zn oxide (In:Ga:Zn = 3:2:1)", "defect": "an oxygen vacancy", "method": "Plane-wave PAW DFT in VASP 6.6.1, with the potentials In_d, Ga_d_GW, Zn, O and H, at 450 eV, in a periodic amorphous cell of about 72 metal atoms, made self-consistent at the one k-point (¼, ¼, ¼). Each run begins with a rough one in PBEsol, which in a charged cell gives a BRMIX warning, as it starts from neutral atoms. Every run is a single point at a structure that r²SCAN relaxed in our DFT code, in a cell that a learned potential had quenched. A defect's structure is a minimum from a search about one site. It needn't be the lowest there, nor its charge the stable one. The cell has one defect for about 100 O, and a uniform background cancels any charge. Its O are matched to the perfect film's by the least movement, which also names any vacant site, and a distance from the defect is from the nearest of that site and its H. r²SCAN and LAK are meta-GGAs, and HSE06 is a screened hybrid. A quadrupole coupling, as NMR sees it, is C_Q = eQV_zz/h, where V_zz is the largest principal value in size of the electric field gradient at the nucleus, with the atoms at rest and no spin. η is that tensor's asymmetry, from 0 to 1, and near 1 the sign of C_Q means little. Q is 2.85783 for ²H, −25.58 for ¹⁷O, 772 for ¹¹⁵In, 107 for ⁷¹Ga and 122 for ⁶⁷Zn, in mb (Pyykkö, Mol. Phys. 116, 1328, 2018), the last good to 8%. The cores are frozen, so their polarisation is left out. The atoms described are any H, any hydroxyl's O, the nearest metal to any H on metal and, where electrons are trapped, the nearby metal or pair of metals whose spheres gain most s electrons in r²SCAN. Beside an H, those must also match the metals that hold the electrons in our DFT code. If that leaves no O or no metal, the most changed one is added, which is that within 4 Å whose 1s level the defect moves most, up or down. In, Ga and Zn count as bonded to O within 2.65, 2.35 and 2.5 Å, and to H within 2.45, 2.2 and 2.25, and H to O within 1.3.", "film's_making": "The film is modelled by 8 cubic, periodic and stoichiometric cells of 174 atoms, with no surface and no hydrogen of their own. A learned potential cooled each from a melt, at 10 K/ps from 1,900 to 700 K, at no pressure. r²SCAN relaxed the cells to zero pressure, though a cube keeps a shear stress of about 1 GPa, and aged them: it put a vacancy (neutral, and +2) or a proton at each O, or a hydride beside each metal atom, relaxed, undid that and relaxed again, and kept any form that was over 0.04 eV lower with no O–O or metal–metal bond. A wider search can still find lower ones. A sputtered or ALD film isn't made so, and its structure may differ.", "known_errors": "Against PySCF's r²SCAN with all electrons in 11 small molecules, the gradients at In, Ga and Zn were on average 10 to 12% too small with the usual potentials, and 2 to 4% with semicore ones, which free the next s and p shells. With either they were about 4% too small at O, and 3% too large at H. In four cells of amorphous InGaZnO₄, semicore potentials raised In's by 10%, Ga's by 9% and Zn's by 4%. No value here is corrected for that. In five defects' cells with the usual potentials, a cutoff of 600 eV or four k-points moved an element's in r²SCAN by under 1% on average. No larger cell was tried, and no second code has repeated a film.", "lab_check": "Against seven measured couplings of Zn, Ga and O in crystalline oxides and hydroxides, r²SCAN's median miss was 20%, which misses our bar of 15%, LAK's 20% and HSE06's 18%. r²SCAN's were 20 to 26% too small at three Ga, 43% at the one Zn, and up to 17% too large at three O. With semicore potentials, which we tried afterwards, its median miss was 18%. We found none at In or H, or in a film.", "series": "Quadrupole couplings: oxygen vacancies in amorphous In–Ga–Zn oxide (In:Ga:Zn = 3:2:1)", "cell": {"name": "cell 1, site 154", "atoms_with_no_defect": "In36 Ga24 Zn12 O102", "side_Å": 13.07, "film's_density_g/cm³": 6.15}, "charge": "0", "metals_about_the_vacant_site_in_the_perfect_film": "In3Ga", "atoms_within_4_Å_of_the_defect_or_described_below,_by_their_numbers_in_this_cell,_xyz_in_Å": "the vacant site: 0.00 0.00 0.00; Ga 50: -0.48 1.31 -0.07; In 8: 1.69 -0.16 0.51; O 142: -1.11 0.62 -1.72; In 30: -0.89 -1.91 0.86; O 76: 1.17 -2.32 0.81; O 83: -2.51 -0.67 1.22; In 31: -0.48 -1.17 -2.60; O 166: -1.12 -2.48 -1.16; O 163: -1.81 2.17 1.02; O 130: 0.16 3.02 -0.40; O 78: 2.65 1.17 -0.98; O 101: 2.10 0.19 2.46; O 131: 1.57 -1.12 -2.66; Ga 55: 3.13 -0.31 -1.96; O 132: 3.46 -1.30 -0.34; In 2: -2.60 0.97 2.59; O 140: -0.20 -2.27 3.24; In 7: -2.85 1.57 -2.26; Zn 61: 0.97 1.04 3.74", "about_this_form": ["This form is a minimum in r²SCAN, but not in HSE06. Relaxing it in HSE06 in our DFT code led to another structure, with a move of 0.6 Å. All values here, HSE06's included, are at r²SCAN's structure."], "nuclei": [{"nucleus": "¹⁷O of atom 163", "is": "the most changed O within 4 Å", "neighbours_(and_how_many_O_each_metal_has)": "Ga at 1.92 Å (3 O), In at 2.13 Å (6 O), In at 2.16 Å (5 O)", "from_the_defect_Å": 3.0, "in_the_perfect_film": "Ga at 1.88 Å (4 O), In at 2.22 Å (6 O), In at 2.23 Å (6 O), In at 2.35 Å (6 O)", "moved_from_there_Å": 0.29, "in_the_perfect_film_in_r²SCAN": {"C_Q_MHz": 1.68, "η": 0.78}, "C_Q_MHz": {"r²SCAN": 2.66, "LAK": 2.38, "HSE06": 2.88}, "η": {"r²SCAN": 0.73, "LAK": 0.83, "HSE06": 0.65}}, {"nucleus": "¹¹⁵In of atom 8", "is": "a metal with a share of the trapped electrons", "neighbours": "O at 2.03, 2.22, 2.24 and 2.27 Å; nearest metal Ga at 2.69 Å", "from_the_defect_Å": 1.77, "in_the_perfect_film": "O at 2.00, 2.09, 2.15, 2.17 and 2.20 Å; nearest metal Ga at 2.82 Å", "moved_from_there_Å": 0.32, "s_electrons_gained_in_r²SCAN": 0.09, "in_the_perfect_film_in_r²SCAN": {"C_Q_MHz": -150, "η": 0.36}, "C_Q_MHz": {"r²SCAN": 166, "LAK": 172, "HSE06": 179}, "η": {"r²SCAN": 0.91, "LAK": 0.93, "HSE06": 0.89}}, {"nucleus": "⁷¹Ga of atom 50", "is": "a metal with a share of the trapped electrons", "neighbours": "O at 1.85, 1.89 and 1.92 Å; nearest metal In at 2.69 Å", "from_the_defect_Å": 1.4, "in_the_perfect_film": "O at 1.82, 1.85, 1.87 and 1.88 Å; nearest metal In at 3.04 Å", "moved_from_there_Å": 0.59, "s_electrons_gained_in_r²SCAN": 0.08, "in_the_perfect_film_in_r²SCAN": {"C_Q_MHz": -19.0, "η": 0.23}, "C_Q_MHz": {"r²SCAN": -14.7, "LAK": -15.7, "HSE06": -15.5}, "η": {"r²SCAN": 0.43, "LAK": 0.46, "HSE06": 0.41}}], "other_atoms_within_4_Å": {"columns": "the atom (and its neighbours), its distance from the defect in Å, C_Q in MHz in the perfect film in r²SCAN, the same here in r²SCAN, LAK and HSE06, and η here in r²SCAN", "rows": ["O 142 (In2Ga) 2.14 5.25 5.78 5.29 6.06 0.18", "In 30 (5 O, was 6 O) 2.28 166 -212 -211 -227 0.46", "O 76 (In3Zn) 2.73 3.04 4.03 3.70 4.23 0.56", "O 83 (In3) 2.87 5.33 5.74 5.36 6.01 0.35", "In 31 (5 O) 2.89 189 128 127 134 0.23", "O 166 (In2Ga) 2.96 4.85 5.62 5.20 5.89 0.06", "O 130 (In2Ga) 3.05 5.09 4.46 4.04 4.79 0.16", "O 78 (In3Ga) 3.06 3.21 2.87 2.65 2.97 0.47", "O 101 (InGaZn) 3.24 5.44 4.98 4.60 5.20 0.12", "O 131 (In2Ga) 3.29 6.03 5.61 5.16 5.91 0.72", "Ga 55 (4 O) 3.71 -22.6 -21.3 -21.3 -22.2 0.52", "O 132 (In2GaZn) 3.71 -2.56 -2.49 -2.45 -2.57 0.63", "In 2 (6 O) 3.79 141 99 97 103 0.38", "O 140 (In2Ga2) 3.96 2.48 2.99 2.85 3.11 0.65", "In 7 (5 O) 3.96 -340 219 214 231 0.61", "Zn 61 (5 O) 4.00 -24.6 -23.2 -23.5 -24.2 0.72"]}, "run_times": ["r²SCAN ground state, with core levels and field gradients, in VASP, 2 runs (173 to 174 atoms): 627 to 734 s each on 16 vCPUs (AMD EPYC).", "LAK ground state, with core levels and field gradients, in VASP (173 atoms): 559 s on 16 vCPUs (Intel Xeon).", "HSE06 ground state, with core levels and field gradients, in VASP (173 atoms): 2,662 s on 16 vCPUs (AMD EPYC)."]}